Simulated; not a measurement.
{"title": "InCl(g) → InCl*, on GaAs(001)-β2(2×4)", "sort": "adsorption of a growth species", "process": "epitaxy on GaAs from the vapour, or its doping, pretreatment or contamination", "equation": "InCl(g) → InCl*", "surface": "GaAs(001)-β2(2×4): two As dimers on top and one in a trench. It is clean. In the equation, * marks a group on the surface.", "molecules": ["indium monochloride"], "series": [{"series": "adsorption of a growth species, as the reaction changes (crystal: GaAs; face: (001)-β2(2×4); cover: none)", "what_changes": "the reaction", "here": "InCl(g) → InCl*"}, {"series": "adsorption of a growth species, as the face changes (reaction: InCl(g) → InCl*; crystal: GaAs; cover: none)", "what_changes": "the face", "here": "(001)-β2(2×4)"}, {"series": "adsorption of a growth species, as the crystal changes (reaction: InCl(g) → InCl*; face: (001)-β2(2×4); cover: none)", "what_changes": "the crystal", "here": "GaAs"}], "method": {"slab": "The slab has 7 atomic layers, and was built at the bulk's r²SCAN+rVV10 lattice constants. Its lowest two layers are held, as is the underside's ending of H on three dangling bonds in four. The top's reconstruction and cover were chosen, and weren't tested against others. For this record DFT relaxed all but the 56 held atoms of the slab's 124 (Ga₄₄As₅₆H₂₄), in a periodic cell of 15.97 by 15.97 Å at 90° (2.55 nm²) that is 25 Å high.", "dft": "Plane-wave PAW DFT in our DFT code, with a cutoff of 510 eV (around which the plane waves fade out), the single k-point (0.25, 0.25), Gaussian smearing of 0.02 eV and a dipole correction. Each gas is one molecule in a box, at the same cutoff. Structures were converged on r²SCAN+rVV10's own forces, to 0.03 eV/Å unless a doubt says otherwise, by our optimiser, in which a learned potential only chooses the next point. Each energy is then a single point with a search for lower electronic states, magnetic ones included. The values in HSE06-D3(BJ), rev-vdW-DF2, RPBE and ωB97M-V are such single points on r²SCAN+rVV10's structures, and not those methods' own minima or saddles. RPBE has no dispersion term, so can put a state that dispersion binds, as it does a large adsorbed molecule, far too high.", "search": "Where a state's sites or forms were searched, that was done with the potential PET-MAD (PET-MAD-S 1.6, learned from r²SCAN without spin), with D3(BJ) added. DFT relaxed the lowest few, and its lowest is given, passing over any that were seen to have split or swapped atoms. A lower form may exist. Further starts, with the atom inside an opened dimer, were built by rule.", "warnings": "The optimiser's points go through the program's interface for dynamics, which can warn of a trajectory's energy whenever the search jumps to an unrelated structure. A real change of electronic state at a given structure shows against its single point, and is then listed as a doubt."}, "known_errors": ["This sort of step hasn't been checked against measurements. Where 17 of our saddles' energies from the gas were set against experiments, mostly for small molecules on silicon and metals, r²SCAN+rVV10 was off by 0.38 eV on average (70% of their mean size), and too low in 16. On the same structures the error was 0.30 eV (55%) in rev-vdW-DF2, 0.28 eV (51%) in RPBE.", "On our structures, mostly of non-metals, VASP's single points repeated 133 of r²SCAN+rVV10's barriers to 0.008 eV on average (1% of their mean size), and 159 reaction energies to 0.012 eV (1%). A finer k-mesh moved such values by under 0.01 eV on average (under 1%), and by 0.17 eV at most.", "Energies are electronic ones, extrapolated to no smearing, with no zero-point, thermal or entropy terms and no spin–orbit coupling. They hold for this slab and coverage, and the slab's size wasn't varied for this case."], "doubts": ["Some of these results are doubtful; see the notes after them."], "values": [{"quantity": "adsorption energy", "definition": "The energy with the molecule in the lowest place that was found, less that of the surface and the molecule apart, so it's negative where it binds. No path from the gas was calculated.", "eV": {"r²SCAN+rVV10": -2.25, "HSE06-D3(BJ)": -2.43, "rev-vdW-DF2": -1.65, "RPBE": -0.82, "ωB97M-V": -2.28}, "agreement": "The slab's 4 methods with dispersion agree on the sign, and span 0.78 eV, or 35% of r²SCAN+rVV10's value. RPBE, without dispersion, has the same sign as r²SCAN+rVV10."}], "states": {"about": "All of these are r²SCAN+rVV10's, unless a key names another method. An atom's number is its place in the cell, and a bonded neighbour is any atom within about 1.3 times the sum of the covalent radii, which at a saddle can be a mere contact. Bader's charges are left out where their basins were doubtful, and on a slab with covalent bonds between like atoms, where their signs can mislead. Löwdin's are on another scale, and are too positive by the electrons that their orbitals miss, as their mean shows. A slab's gap and edges are those of the whole thin slab at its k-points, surface states and underside included, so they aren't the material's own. Those points omit Γ, so they can overstate even the slab's gap, and serve only to compare states. Where a molecule has no bound empty level, its LUMO is a state of its box. The dipole is the whole cell's, and is positive where its positive end is on top.", "each": [{"state": "the surface", "formula": "Ga₄₄As₅₆H₂₄", "forms_relaxed_by_dft": 1, "loewdin_charges_e": {"mean of all atoms": 0.03}, "gap_eV": {"r²SCAN+rVV10": 1.58, "HSE06-D3(BJ)": 2.01}, "band_edges_from_the_vacuum_eV": {"r²SCAN+rVV10": {"highest_filled": -5.35, "lowest_empty": -3.77}, "HSE06-D3(BJ)": {"highest_filled": -5.57, "lowest_empty": -3.55}}, "dipole_e_Å": -0.85}, {"state": "InCl in the gas", "formula": "InCl", "bonded_neighbours_Å": {"In1": "Cl2 2.41", "Cl2": "In1 2.41"}, "loewdin_charges_e": {"In1": 0.46, "Cl2": -0.4, "mean of all atoms": 0.03}, "homo_lumo_gap_eV": {"r²SCAN+rVV10": 4.3, "HSE06-D3(BJ)": 4.72}}, {"state": "InCl on the surface", "formula": "Ga₄₄InAs₅₆H₂₄Cl", "forms_relaxed_by_dft": 12, "bonded_neighbours_Å": {"In125": "As24 2.53, As28 2.54, Cl126 2.59", "Cl126": "Ga11 2.40, In125 2.59"}, "loewdin_charges_e": {"In125": 0.52, "Cl126": -0.22, "mean of all atoms": 0.03}, "gap_eV": {"r²SCAN+rVV10": 1.56, "HSE06-D3(BJ)": 2.0}, "band_edges_from_the_vacuum_eV": {"r²SCAN+rVV10": {"highest_filled": -5.36, "lowest_empty": -3.79}, "HSE06-D3(BJ)": {"highest_filled": -5.58, "lowest_empty": -3.58}}, "dipole_e_Å": -0.92, "positions_Å": "Ga11 9.76 1.85 14.01; As24 14.09 -0.46 12.82; As28 14.02 4.41 12.82; In125 13.75 1.97 13.45; Cl126 11.85 1.85 15.20"}]}, "notes_on_the_results": {"doubts": ["As DFT relaxed the state “InCl on the surface”, Ga11–Cl126 formed.", "With the molecule on it, the slab's own As24–As28 parted, so the adsorption energy includes that opening."]}, "run_times": ["relaxations with the learned potential PET-MAD and D3(BJ) (126 atoms): 217 s on 8 vCPUs (Intel Xeon).", "r²SCAN+rVV10 relaxation in our DFT code, with the learned potential PET-MAD choosing the steps, 13 runs (124 to 126 atoms): 107 to 1,016 s each on 16 vCPUs (AMD EPYC, Intel Xeon).", "r²SCAN+rVV10 single point in our DFT code, with a search for lower electronic states, 13 runs (124 to 126 atoms): 191 to 823 s each on 16 vCPUs (AMD EPYC, AMD EPYC 9755, Intel Xeon, Intel Xeon 6975P-C).", "rev-vdW-DF2 single point in our DFT code, with a search for lower electronic states, 2 runs (124 to 126 atoms): 123 to 269 s each on 16 vCPUs (AMD EPYC, Intel Xeon).", "RPBE single point in our DFT code, with a search for lower electronic states, 2 runs (124 to 126 atoms): 115 to 530 s each on 16 vCPUs (AMD EPYC, Intel Xeon).", "HSE06-D3(BJ) single point in our DFT code, with a search for lower electronic states (124 atoms): 35 s on one H200.", "ωB97M-V single point in our DFT code, with a search for lower electronic states (124 atoms): 103 s on one H200.", "r²SCAN+rVV10 relaxation of a molecule in our DFT code, with the learned potential PET-MAD choosing the steps (2 atoms): 14 s on 8 vCPUs (AMD EPYC).", "r²SCAN+rVV10 single point of a molecule in our DFT code, with a search for lower electronic states (2 atoms): 13 s on 8 vCPUs (AMD EPYC).", "rev-vdW-DF2 single point of a molecule in our DFT code, with a search for lower electronic states (2 atoms): 12 s on 8 vCPUs (AMD EPYC).", "RPBE single point of a molecule in our DFT code, with a search for lower electronic states (2 atoms): 6 s on 8 vCPUs (AMD EPYC).", "HSE06-D3(BJ) single point of a molecule in our DFT code, with a search for lower electronic states (2 atoms): 11 s on 8 vCPUs (AMD EPYC).", "ωB97M-V single point of a molecule in our DFT code, with a search for lower electronic states (2 atoms): 19 s on 8 vCPUs (AMD EPYC).", "HSE06-D3(BJ) single point in our DFT code, with a search for lower electronic states (126 atoms): 37 s on one H100.", "ωB97M-V single point in our DFT code, with a search for lower electronic states (126 atoms): 100 s on one H100."]}